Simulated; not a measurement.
{"formula": "ZrSiO4", "space_group": "I4_1/amd", "property": "an insulator's quasiparticle gap, with spin–orbit coupling", "method": {"name": "G₀W₀ with spin–orbit coupling, starting from the crystal as relaxed in r²SCAN", "program": "dft", "run_in": "G₀W₀ with spin–orbit coupling", "as_run": ["G₀W₀ from r²SCAN, by the DFT code, on the structure that r²SCAN relaxed in the DFT code, with the screening's full dependence on frequency and without phonons. Each band edge is then moved as spin–orbit coupling moves it in r²SCAN."], "by_quantity": ["band gap, least direct gap: G₀W₀ from r²SCAN, plus r²SCAN's shift by spin–orbit coupling"], "in_general": "One step of many-body perturbation theory corrects the band edges, usually r²SCAN's. With elements beyond Ni, each then moves as spin–orbit coupling moves it in r²SCAN. Excitons and phonons are left out. On 23 heavy-atom crystals it missed measured gaps by 0.2 eV on average and 0.9 at worst, mostly too wide. Beyond those, CsF's was 0.8 too narrow. Copper's filled d levels make gaps about 1 eV too narrow, probably partly because our basis is incomplete. The DFT code calculates the quasiparticle levels, and r²SCAN's with and without the coupling. Our own scripts extrapolate the first in plane waves and k-points, interpolate them onto the crystal's denser bands, and add the coupling's effect.", "caveats": ["No parameter was fitted to measurement, but r²SCAN is G₀W₀'s usual start here because it came nearest to measured gaps in tests, which may have included this crystal."]}, "notes": ["G₀W₀ from r²SCAN, by the DFT code, on the structure that r²SCAN relaxed in the DFT code, with the screening's full dependence on frequency and without phonons. Each band edge is then moved as spin–orbit coupling moves it in r²SCAN."], "caution": "Some of these results are doubtful; see the notes after them.", "structure": {"origin_choice": 2, "cell": {"a": 6.624, "c": 5.988}, "sites": [["Zr", "4a", 0, 0.75, 0.125], ["Si", "4b", 0, 0.25, 0.375], ["O", "16h", 0, 0.066, 0.1959]], "relaxed_in": "r²SCAN", "starting_structure": "a measured one from the Crystallography Open Database"}, "values": {"band_gap_by_G₀W₀_plus_r²SCAN's_shift_by_spin–orbit_coupling_in_eV": 7.3, "least_direct_gap_by_G₀W₀_plus_r²SCAN's_shift_by_spin–orbit_coupling_in_eV": 7.59, "excess_of_the_least_direct_gap_over_the_band_gap_by_G₀W₀_plus_r²SCAN's_shift_by_spin–orbit_coupling_in_eV": 0.29}, "notes_on_the_results": {"notes": ["Band gap in G₀W₀, with spin–orbit coupling: 7.30 eV, indirect, from Γ to a point near k = (0.42, 0.42, 0.48). The least direct gap is 7.59 eV, at Γ. Here k is in the reciprocal axes of the conventional cell. Without the coupling the band gap is 7.30 eV. The steps and the error that follow are of that gap.", "In r²SCAN, G₀W₀'s two edge states lie 5.24 eV apart. With bare exact exchange in place of r²SCAN's exchange and correlation they would lie 16.5 eV apart, so screening takes back 9.2 eV. The quasiparticles' weights Z are 0.78 at the top and 0.81 at the bottom.", "Convergence: 64 k-points, with the screening and the empty bands cut off at 100 eV, give an unconverged 6.92 eV. Extrapolating the mesh, from 32 and 64 points, changes that by 0.00 eV. Extrapolating the basis, by runs with harder PAW files and cutoffs of up to 260 eV on a coarser mesh, and by a remainder that is fitted to higher cutoffs in small cells, changes it by +0.38 eV. An edge lies between the mesh's points, where the correction is interpolated. The numerical error is about ±0.08 eV, mostly from the basis."], "on_the_method": {"caveats": ["An edge lies between the mesh's points, where the correction is interpolated. The numerical error is about ±0.08 eV, mostly from the basis."], "uncertainty_of_the_calculation": {"band gap": "0.08 eV"}}}, "run_times": {"this_calculation": ["G₀W₀@r²SCAN quasiparticle energies with their ground state, 6 runs (12 atoms): from 14 s (4 k-points, 338 bands, 100 eV screening cutoff) to 4.3 min (4×4×4 k-mesh, 338 bands, 100 eV screening cutoff) on 4 vCPUs (Intel Xeon), summing to 11 min.", "r²SCAN+SOC single point with band energies (12 atoms, 4×4×4 k-mesh, with a search for the band edges over many further k-points): 72 s on 16 vCPUs (Intel Xeon).", "r²SCAN single point with band energies (12 atoms, 4×4×4 k-mesh, bands at 3 k-points): 2 s on 4 vCPUs (Intel Xeon).", "Together these used 65 vCPU-minutes."]}}